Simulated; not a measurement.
{"formula": "FeCr2Se4", "space_group": "C2/m", "property": "phonon spectrum", "method": {"name": "harmonic phonons by finite displacements in r²SCAN", "program": "The DFT code for the forces and phonopy 4.13 for the interpolation, with our own scripts for the force constants and sums"}, "notes": ["The force constants are from frozen waves at 14 distinct wavevectors, on a superlattice that is at least 12 Å across.", "The LO–TO splitting is from Born charges and ε∞ found by perturbation theory with PBEsol+U, on the crystal as relaxed in PBEsol+U, with a U of 2.8 eV on Cr and 3.5 eV on Fe, so the longitudinal modes and the highest frequency are less sure than the rest.", "The optical frequencies at Γ are without the shift of the longitudinal modes.", "The zone's boundary is listed only where a wave doubles the cell.", "The dispersion's lines are in the reciprocal axes of the conventional cell, and run from Γ up to the wave that doubles the primitive cell. A point with * is interpolated, which is least sure for the lowest branches, and can make a real mode imaginary. At ζ = 0 the longitudinal modes have their shift for that direction.", "A negative frequency is an imaginary one.", "Wavevectors q are in the reciprocal axes of the conventional cell.", "The remaining notes are on the crystal's structure and ground state.", "r²SCAN's large moments can open a gap in a chalcogenide or pnictide of Fe, Co or Ni that is really a metal, as FeSe is, though a real gap may also be over twice as wide.", "r²SCAN can choose the wrong magnetic order, or give one to a crystal that really has none."], "caution": "Some of these results are doubtful; see the notes after them.", "values": {"has_imaginary_modes": null, "most_imaginary_frequency_cm-1": null, "most_imaginary_at": null, "highest_frequency_cm-1": null, "optical_frequencies_at_gamma_cm-1": null, "highest_longitudinal_frequency_at_gamma_cm-1": null, "frequencies_at_zone_boundary_cm-1": null, "dispersion_cm-1": null, "density_of_states": null, "mean_frequency_cm-1": null, "zero_point_energy_meV_per_atom": null, "vibrational_entropy_J_per_K_mol_atoms": null, "isochoric_heat_capacity_J_per_K_mol_atoms": null}, "structure": {"cell": {"a": 13.468, "b": 3.65, "c": 6.29, "beta": 118.41}, "sites": [["Fe", "2a", 0, 0, 0], ["Cr", "4i", 0.2563, 0, 0.2374], ["Se", "4i", 0.1228, 0, 0.7909], ["Se", "4i", 0.3643, 0, 0.7028]], "relaxed_in": "r²SCAN", "starting_structure": "a calculated one from the Materials Project"}, "ground_state": {"method": "r²SCAN", "program": "dft", "energy_above_hull_meV_per_atom": 23, "magnetic_order": "antiferromagnetic"}, "notes_on_the_results": {"notes": ["Harmonic force constants are symmetric, but those from this crystal's frozen waves depart from that by up to 1.8 eV/Å², where under 0.01 is usual. So the waves' forces are unsound, perhaps because the electrons didn't keep one state as the atoms moved, and they don't show whether the crystal would distort. None of the spectrum's numbers counts as a value.", "There are imaginary modes at 14 of the 14 wavevectors that were calculated. The lowest calculated mode is 248i cm⁻¹ at q = (1/4, 1/4, −1/2). It has 39% of its kinetic energy on Cr, 32% on Se and 29% on Fe. Fe moves furthest.", "The sums over the modes don't count as values, since they need every mode to be real. With every imaginary mode, which is 5.7% of all, taken as a real one of the same size, the sums over the zone give a mean frequency of 167 cm⁻¹, a zero-point energy of 31.0 meV per atom, and at 298 K an entropy of 33.5 and a heat capacity of 23.5 J/(K·mol of atoms).", "In a magnet with a gap, an imaginary mode of over half the spectrum's highest frequency may mean that the electrons' calculated state is itself unstable, or nearly so, to another order of charges or orbitals. Its size may then be far off, and it needn't show that the real crystal distorts.", "The forces are those of its calculated antiferromagnetic order at 0 K.", "The remaining notes are on the crystal's structure and ground state.", "Against the structure on which the magnetic orders were first compared, the lowest one's relaxation strains the crystal by up to 2.0% and shifts atoms by up to 0.06 Å."], "on_the_method": {"known_error": "This calculation's forces are unsound, so the errors that the method had in our tests don't apply to it."}}, "run_times": {"this_property": ["r²SCAN single point, 53 runs (spin-polarised): from 1.9 min (14 atoms, 192 k-points) to 10 min (28 atoms, 96 k-points) on 16 vCPUs (AMD EPYC), summing to 3.4 h.", "r²SCAN single point, 82 runs (spin-polarised): from 4.0 min (28 atoms, 96 k-points) to 30 min (56 atoms, 48 k-points) on 16 vCPUs, summing to 16 h.", "PBEsol+U single point, 4 runs (14 atoms, spin-polarised): from 8 s (20 k-points, light settings) to 19 s (40 k-points) on 4 vCPUs (AMD EPYC), summing to 57 s.", "PBEsol+U single point (14 atoms, 160 k-points, spin-polarised): 21 s on 16 vCPUs (AMD EPYC).", "PBEsol+U search for the lowest filling of the orbitals, 2 runs (14 atoms, spin-polarised, light settings): 13 s (12 k-points) and 2.3 min (15 k-points) on 4 vCPUs (AMD EPYC).", "PBEsol+U relaxation, 3 runs (14 atoms, spin-polarised): from 28 s (100 k-points, 6 steps) to 64 s (80 k-points, 3 steps) on 16 vCPUs (AMD EPYC), summing to 2.0 min.", "PBEsol+U single point with band energies, 3 runs (14 atoms, 160 k-points, spin-polarised): from 23 s (bands at 30 k-points) to 55 s (bands at 272 k-points) on 16 vCPUs (AMD EPYC), summing to 1.8 min.", "PBEsol+U DFPT permittivity and Born charges with their ground state (14 atoms, 160 k-points, spin-polarised): 20 min on 32 vCPUs (Intel Xeon).", "phonopy, phonon spectrum and thermal properties from given force constants (7 atoms): 3 s on 4 vCPUs (AMD EPYC).", "phonopy, phonon density of states from given force constants (7 atoms): 2 s on 4 vCPUs (AMD EPYC).", "phonopy, phonon dispersion from given force constants (7 atoms): 2 s on 4 vCPUs (AMD EPYC).", "Together these used 326 vCPU-hours."]}}